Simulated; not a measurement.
{"about": "The threshold displacement energy is the least kinetic energy that one atom of a crystal has to be given for a defect to be left behind. It decides which ions and electrons damage the crystal in plasma etching, ion implantation and electron microscopy, and it depends strongly on the direction of the kick.", "case": "O, bonded to 3 In and 1 Zn, in InGaZnO4 (layered, Ga/Zn-ordered structure), kicked in one direction (random direction 3, along [0.04 1 0.49], 31° from pointing at a bonded neighbour)", "series": ["Displacing O, bonded to 3 In and 1 Zn, in InGaZnO4 (layered, Ga/Zn-ordered structure), as the kick's direction (indexed in axes of about 5.8, 3.3 and 8.6 Å) changes", "Displacing an atom Q, bonded to 3 A and 1 Z, in crystals AXZQ4 of the layered, Ga/Zn-ordered structure, with the kick's direction fixed (random direction 3, along [0.04 1 0.49], 31° from pointing at a bonded neighbour), as the crystal changes"], "method": "Born–Oppenheimer molecular dynamics in r²SCAN, in VASP (plane waves to 400 eV, the PAW files In_d_GW, Ga_d_GW, Zn_GW, O_GW_new, the Γ point alone, no spin, and Gaussian smearing of 0.1 eV), in a cell of 182 atoms at the lattice constants of r²SCAN. One atom of the relaxed crystal is given the kick, and our own velocity Verlet integrator moves the atoms on VASP's forces. Friction on the half of the atoms that lie farthest from the kick stands in for the rest of the crystal. A trajectory ends once every atom is back on a site of its own element, though not necessarily its first one, or once the damage has stopped changing. What is left is then relaxed, and counts as damage if an atom is still out of place and the cell lies over 0.5 eV above the perfect one. The kick is raised in strides of 20%, or more while no atom gets far, and the first stride that leaves damage is halved. Where an atom first went over 1.8 bonds and came back, at under two thirds of the threshold, the kicks 9.5% on either side are tried too. This ordered crystal stands in for the films in chips, which are mostly amorphous.", "limits": "The nuclei are classical and start at rest, with no thermal or zero-point motion, which would blur the threshold. The electrons stay in their lowest state without spin, so excited states and doping play no part. The cell as a whole is neutral, though a vacancy and an interstitial in it can take opposite charges. Damage counts as lasting if it's still there at the end, however small the barrier to its healing, so much of it may not survive at room temperature. A stronger kick doesn't always leave more damage, and a narrow window of damage can be missed between the kicks that were tried, or below them.", "tests_of_the_method": "The cell's size, the friction and the rules for ending a trajectory were tested without DFT, on 180 thresholds in eight classical models of Si, diamond, SiC, GaN, CdTe, quartz and MgO, against longer runs in cells of about 4,000 atoms with no friction, and with the damage relaxed in both. Of the thresholds for any damage, 60% were the same and 86% within 20%, but 8% differed by over a factor of 1.5, and those for a vacancy and an interstitial did about as well. In the same models a search in steps of 9.5% found a lower window of damage in a tenth of the cases, a median 30% lower. The PAW files' errors at short range are from two free atoms' energy in r²SCAN, in VASP at 400 eV, less that with all electrons, in PySCF. Of 24 relaxed vacancy–interstitial pairs that were drawn at random (in Al2O3, AlN, GaAs, Ge, MgO, Si3N4, SiC, SiGe, SiO2), and run for 0.5 ps at about 250 K, 24 lasted. ", "lab_check": "In oxides this method missed its check against measurements. It sets r²SCAN's least threshold for a vacancy and an interstitial, over 10 to 16 directions, against one study's least threshold for each atom, as measured by irradiation with electrons: Al in Al2O3, 16.4 against 18 eV (−9%, Radiation Effects 74, 181 (1983)); O in Al2O3, 21.6 against 76 eV (−72%, Radiation Effects 74, 181 (1983)); O in MgO, 19.7 against 49 eV (−60%, J. Chem. Phys. 90, 807 (1989)). Other measurements for O in Al2O3 run from 40 to 90 eV. The median error is 60%, against a pass mark of 25%. Of the 3 pairs whose measured values differ by a factor of 1.5 or more, 3 are in the right order, against a mark of 80%, and the error in their log ratios is 81% of those ratios' size, against a mark of 50%. That is 3 of the 6 atoms that were planned, and the rest were left out for their cost and their little use in chips. Our damage may be among any element and has to last only a picosecond or less, whereas a measurement is put down to one element, and sees only defects that last far longer. The cause of the miss isn't known. These lowest pairs were each run for 0.5 ps at about 280 K and at 890 K. That of O in Al2O3 healed in one of its two runs, but the next lowest, at 23.7 eV, lasted, as did the other two.", "crystal_in_r²SCAN": {"name": "InGaZnO4 (layered, Ga/Zn-ordered structure)", "axes_in_which_directions_are_indexed_Å": {"a": [5.763, 0.0, 0.001], "b": [0.0, 3.3, 0.0], "c": [0.002, 0.0, 8.599]}, "volume_per_atom_Å³": 11.68, "masses_Da": {"In": 114.82, "Ga": 69.72, "Zn": 65.38, "O": 16.0}, "shortest_distance_between_the_supercell's_images_Å": 13.2, "the_struck_atom's_bonds_Å": {"Zn": [1.99], "In": [2.15, 2.17, 2.17]}, "the_struck_atom's_Bader_charge": -1.28, "mean_Bader_charges": {"In": 1.94, "Ga": 1.92, "Zn": 1.32, "O": -1.29}}, "direction": {"name": "random direction 3, along [0.04 1 0.49], 31° from pointing at a bonded neighbour", "unit_vector": [0.042, 0.617, 0.786], "atoms_near_its_line": [{"element": "In", "ahead_Å": 1.85, "aside_Å": 1.13}, {"element": "O", "ahead_Å": 2.65, "aside_Å": 1.06}, {"element": "Ga", "ahead_Å": 4.17, "aside_Å": 1.66}, {"element": "O", "ahead_Å": 4.5, "aside_Å": 1.58}]}, "threshold_displacement_energy_in_r²SCAN": {"for_any_lasting_damage": {"eV": 19.7, "between_eV": [18.8, 20.6]}, "for_a_vacancy_and_an_interstitial": {"eV": 19.7, "between_eV": [18.8, 20.6]}, "about": "Each is the middle of the two kicks that it lies between. The second needs an empty site: one that is left over when as many sites as possible are each given an atom of their own, within 0.8 of their shortest bond, or 0.65 for an atom of another element that has a nearer site. The second is usually sought up to three times the first, or 153 eV. The first also counts switched bonds and swapped atoms, if they cost over 0.5 eV. Either counts damage among any of the crystal's elements, and not only the struck one."}, "kicks_tried_in_r²SCAN": [{"kick_eV": 11.9, "outcome": "no damage: the crystal healed", "farthest_move_of_the_struck_atom_Å": 1.19, "most_kinetic_energy_of_another_atom_eV": 1.6, "fs": 66, "steps": 37, "drift_in_energy_as_percent_of_the_kick": -0.6}, {"kick_eV": 17.2, "outcome": "no damage: the crystal healed", "farthest_move_of_the_struck_atom_Å": 2.27, "most_kinetic_energy_of_another_atom_eV": 2.2, "fs": 120, "steps": 61, "drift_in_energy_as_percent_of_the_kick": -1.2}, {"kick_eV": 18.8, "outcome": "no damage: the crystal healed", "farthest_move_of_the_struck_atom_Å": 2.96, "most_kinetic_energy_of_another_atom_eV": 2.4, "fs": 237, "steps": 95, "drift_in_energy_as_percent_of_the_kick": -3.0}, {"kick_eV": 20.6, "outcome": "damage (empty sites: 1 O; atoms between sites or sharing one: 1 O)", "farthest_move_of_the_struck_atom_Å": 3.94, "most_kinetic_energy_of_another_atom_eV": 2.6, "stored_energy_eV": 5.98, "fs": 521, "steps": 168, "drift_in_energy_as_percent_of_the_kick": -5.2}], "course_of_the_weakest_damaging_kick_in_r²SCAN": {"kick_eV": 20.6, "columns": ["fs", "the struck atom's distance from its site, Å", "its kinetic energy, eV", "the cell's potential energy, eV"], "rows": [[2.85, 0.44, 18.9, 1.71], [4.29, 0.65, 16.31, 4.27], [5.77, 0.85, 12.51, 7.94], [8.19, 1.1, 8.06, 11.49], [12.29, 1.39, 8.35, 8.72], [19.16, 1.84, 5.12, 9.67], [28.57, 2.49, 4.92, 9.98], [42.39, 3.26, 2.23, 13.62], [64.94, 3.88, 0.45, 14.96], [94.82, 3.91, 0.11, 15.61], [139.4, 3.48, 0.39, 13.78], [210.13, 3.86, 0.25, 12.48], [315.0, 3.74, 0.12, 11.39], [468.3, 3.52, 0.12, 10.16]], "highest_potential_energy": {"eV": 15.61, "as_percent_of_the_kick": 76, "fs": 94.8, "the_struck_atom's_distance_from_its_site_Å": 3.91}, "most_kinetic_energy_of_another_atom": {"element": "In", "eV": 2.56, "fs": 15.6}, "closest_approaches_Å": {"Ga–Ga": 2.77, "Ga–In": 3.2, "Ga–O": 1.66, "Ga–Zn": 2.75, "In–In": 2.78, "In–O": 1.48, "In–Zn": 3.21, "O–O": 1.66, "O–Zn": 1.69, "Zn–Zn": 2.79}, "error_of_the_PAW_files_for_two_free_atoms_that_close_as_percent_of_the_kick": {"Ga–O": 0.6, "In–O": 0.7, "O–Zn": 0.3}}, "what_it_leaves_in_r²SCAN": {"kick_eV": 20.6, "the_struck_atom_ends": "between sites, 3.4 Å from its start", "empty_sites": [{"element": "O", "from_the_struck_atom's_site_Å": 0.0}], "atoms_out_of_place": 1, "those_atoms": [{"atom": "the struck O (number 12)", "moved_Å": 3.38, "nearest_site": "Ga", "from_that_site_Å": 1.86, "from_the_nearest_empty_site_or_its_periodic_image_Å": 3.38, "neighbours_Å": [["Ga", 1.82], ["Ga", 1.88], ["Zn", 1.96]]}], "atoms_that_took_a_like_atom's_site": 0, "stored_energy_eV": 5.98, "stored_as_percent_of_the_kick": 29}, "energies_by_method": {"about": "Single points in VASP, without spin, on the r²SCAN structures from the kick of 20.6 eV, each less the perfect cell's energy in the same method. They show how far the methods agree on the energies behind the threshold, and aren't thresholds themselves.", "potential_energy_of_its_highest_frame": {"r²SCAN": {"eV": 15.61}, "PBEsol": {"eV": 14.5, "percent_over_r²SCAN": -7.1}, "RPBE": {"eV": 15.62, "percent_over_r²SCAN": 0.1}, "HSE06": {"eV": 15.54, "percent_over_r²SCAN": -0.4}, "with_other_settings": {"r²SCAN on four k-points": {"eV": 15.6, "percent_over_r²SCAN": -0.1}, "r²SCAN at 900 eV, with the PAW files In_d_GW, Ga_d_GW, Zn_sv_GW, O_h_GW": {"eV": 15.52, "percent_over_r²SCAN": -0.6}}, "the_methods_agree_on_its_sign": true}, "energy_stored_in_the_relaxed_damage": {"r²SCAN": {"eV": 5.98}, "PBEsol": {"eV": 5.5, "percent_over_r²SCAN": -8.1}, "RPBE": {"eV": 6.0, "percent_over_r²SCAN": 0.3}, "HSE06": {"eV": 6.0, "percent_over_r²SCAN": 0.4}, "with_other_settings": {"r²SCAN on four k-points": {"eV": 5.98, "percent_over_r²SCAN": -0.1}, "r²SCAN at 900 eV, with the PAW files In_d_GW, Ga_d_GW, Zn_sv_GW, O_h_GW": {"eV": 5.95, "percent_over_r²SCAN": -0.5}}, "the_methods_agree_on_its_sign": true}, "spin": "In r²SCAN, a start from parallel moments on the atoms around the damage finds no lower state with spin."}, "projectiles_from_r²SCAN's_threshold_for_any_damage": {"about": "The least energy with which each could hand a free atom of this element 19.7 eV, in one head-on collision. These aren't a real ion's thresholds: it loses energy on its way in and pushes on several atoms at once, but in a compound can hand on more by way of another element's atom.", "ions_eV": {"H": 88.3, "He": 30.8, "B": 20.5, "F": 19.8, "Ar": 24.1, "As": 34.0, "Xe": 50.9}, "electron_keV": 128.0}, "doubts": ["Some of these results are doubtful; see the notes after them."], "structures": {"about": "Lengths are in Å, positions are Cartesian, and atoms are counted from 0.", "primitive_cell": {"symbols": ["In", "In", "Ga", "Ga", "Zn", "Zn", "O", "O", "O", "O", "O", "O", "O", "O"], "cell": [[5.7629, 0.0, 0.0012], [0.0, 3.3002, 0.0], [-2.0026, 0.0, 8.5986]], "positions": [[1.8802, 1.6501, 4.2999], [4.7616, 0.0, 4.3005], [-0.0501, 1.6501, 7.3654], [3.8104, 1.6501, 1.2344], [2.8194, 0.0, 7.2937], [0.9409, 0.0, 1.3061], [1.958, 1.6501, 0.9223], [1.8024, 1.6501, 7.6775], [3.8109, 1.6501, 3.1772], [-0.0506, 1.6501, 5.4226], [4.7297, 0.0, 1.0303], [-0.9694, 0.0, 7.5695], [0.902, 0.0, 3.2909], [2.8583, 0.0, 5.3089]]}, "struck_atom_of_the_primitive_cell": 12, "supercell_in_primitive_vectors": [[-2, -1, -1], [1, -2, -1], [1, -3, 1]], "struck_atom_of_the_supercell": {"number": 12, "starts_at": [-2.859, -9.9, -5.305]}, "supercell_after_the_kick_of_20.6_eV": {"symbols": ["In", "In", "Ga", "Ga", "Zn", "Zn", "O", "O", "O", "O", "O", "O", "O", "O", "In", "In", "Ga", "Ga", "Zn", "Zn", "O", "O", "O", "O", "O", "O", "O", "O", "In", "In", "Ga", "Ga", "Zn", "Zn", "O", "O", "O", "O", "O", "O", "O", "O", "In", "In", "Ga", "Ga", "Zn", "Zn", "O", "O", "O", "O", "O", "O", "O", "O", "In", "In", "Ga", "Ga", "Zn", "Zn", "O", "O", "O", "O", "O", "O", "O", "O", "In", "In", "Ga", "Ga", "Zn", "Zn", "O", "O", "O", "O", "O", "O", "O", "O", "In", "In", "Ga", "Ga", "Zn", "Zn", "O", "O", "O", "O", "O", "O", "O", "O", "In", "In", "Ga", "Ga", "Zn", "Zn", "O", "O", "O", "O", "O", "O", "O", "O", "In", "In", "Ga", "Ga", "Zn", "Zn", "O", "O", "O", "O", "O", "O", "O", "O", "In", "In", "Ga", "Ga", "Zn", "Zn", "O", "O", "O", "O", "O", "O", "O", "O", "In", "In", "Ga", "Ga", "Zn", "Zn", "O", "O", "O", "O", "O", "O", "O", "O", "In", "In", "Ga", "Ga", "Zn", "Zn", "O", "O", "O", "O", "O", "O", "O", "O", "In", "In", "Ga", "Ga", "Zn", "Zn", "O", "O", "O", "O", "O", "O", "O", "O"], "cell": [[-9.5233, -3.3002, -8.601], [7.7656, -6.6004, -8.5974], [3.7603, -9.9006, 8.5998]], "positions": [[-1.76, -8.09, -4.6], [1.03, -9.91, -4.33], [-3.73, -8.41, -0.99], [0.05, -8.28, -7.34], [-1.11, -9.83, -1.41], [-2.82, -9.9, -7.57], [-1.83, -8.37, -7.01], [-1.78, -8.02, -0.69], [0.26, -8.19, -5.42], [-3.69, -8.33, -3.9], [0.97, -9.93, -7.58], [-5.08, -9.96, -0.74], [-3.0, -9.78, -1.93], [-0.95, -9.85, -3.58], [-1.85, -4.87, -4.28], [1.07, -6.56, -4.24], [-3.8, -5.03, -1.26], [0.07, -4.95, -7.35], [-0.88, -6.52, -1.37], [-2.79, -6.6, -7.34], [-1.76, -4.94, -7.72], [-1.94, -4.93, -0.92], [0.11, -4.92, -5.42], [-3.81, -4.96, -3.19], [0.94, -6.62, -7.61], [-4.64, -6.75, -1.17], [-2.8, -6.35, -5.4], [-0.87, -6.57, -3.35], [3.88, -14.87, -4.26], [6.75, -16.52, -4.29], [1.99, -14.86, -1.22], [5.88, -14.8, -7.34], [4.79, -16.55, -1.29], [2.85, -16.55, -7.32], [3.99, -14.88, -7.61], [3.84, -14.87, -0.97], [5.79, -14.87, -5.38], [1.94, -14.92, -3.16], [6.73, -16.5, -7.49], [1.08, -16.58, -0.93], [2.91, -16.49, -5.34], [4.82, -16.56, -3.28], [3.88, -11.55, -4.26], [6.74, -13.19, -4.35], [1.89, -11.52, -1.22], [5.81, -11.53, -7.36], [4.8, -13.18, -1.29], [2.96, -13.26, -7.24], [3.95, -11.62, -7.71], [3.76, -11.53, -0.93], [5.75, -11.5, -5.4], [1.93, -11.54, -3.18], [6.78, -13.11, -7.32], [1.08, -13.22, -1.05], [2.91, -13.22, -5.27], [4.86, -13.2, -3.28], [1.88, -11.52, 4.33], [4.78, -13.18, 4.31], [-0.05, -11.59, 7.37], [3.77, -11.55, 1.21], [2.83, -13.17, 7.32], [0.97, -13.21, 1.35], [1.92, -11.52, 0.9], [1.81, -11.51, 7.67], [3.8, -11.55, 3.15], [-0.05, -11.56, 5.44], [4.71, -13.19, 1.0], [-0.97, -13.26, 7.57], [0.92, -13.14, 3.32], [2.89, -13.16, 5.33], [3.88, -8.26, -4.32], [6.74, -9.9, -4.3], [1.92, -8.26, -1.22], [5.82, -8.24, -7.4], [4.8, -9.89, -1.3], [2.96, -9.96, -7.31], [3.95, -8.29, -7.68], [3.8, -8.22, -0.88], [5.8, -8.26, -5.45], [1.99, -8.26, -3.16], [6.73, -9.89, -7.58], [0.93, -9.88, -1.1], [2.92, -9.93, -5.32], [4.85, -9.88, -3.27], [1.83, -8.25, 4.33], [4.75, -9.91, 4.22], [-0.13, -8.29, 7.37], [3.79, -8.24, 1.21], [2.87, -9.85, 7.29], [0.89, -9.88, 1.31], [1.93, -8.24, 0.9], [1.71, -8.29, 7.7], [3.75, -8.23, 3.15], [-0.1, -8.26, 5.44], [4.71, -9.9, 1.05], [-1.01, -9.96, 7.57], [0.89, -9.89, 3.31], [2.87, -9.88, 5.3], [3.9, -4.95, -4.31], [6.77, -6.63, -4.42], [1.97, -4.9, -1.21], [5.74, -4.98, -7.39], [4.8, -6.61, -1.39], [2.91, -6.66, -7.29], [3.88, -4.99, -7.66], [3.85, -4.98, -0.9], [5.78, -4.99, -5.44], [2.01, -4.91, -3.16], [6.74, -6.59, -7.56], [1.07, -6.56, -1.08], [2.93, -6.6, -5.31], [4.9, -6.61, -3.32], [1.83, -4.93, 4.32], [4.62, -6.63, 4.34], [-0.1, -4.95, 7.37], [3.8, -4.95, 1.23], [2.65, -6.62, 7.32], [0.96, -6.56, 1.32], [1.95, -4.92, 0.87], [1.74, -4.92, 7.68], [3.65, -4.97, 3.13], [-0.09, -4.94, 5.43], [4.79, -6.61, 1.16], [-0.99, -6.6, 7.59], [0.9, -6.6, 3.32], [2.79, -6.6, 5.34], [1.89, -1.65, 4.31], [4.78, -3.3, 4.16], [-0.03, -1.67, 7.32], [3.81, -1.67, 1.23], [2.89, -3.35, 7.27], [0.94, -3.27, 1.31], [1.96, -1.64, 0.9], [1.81, -1.69, 7.67], [3.79, -1.65, 3.17], [-0.06, -1.63, 5.41], [4.74, -3.32, 1.07], [-0.99, -3.27, 7.58], [0.87, -3.28, 3.3], [2.89, -3.31, 5.29], [1.91, 1.64, 4.17], [4.77, -0.01, 4.32], [-0.06, 1.66, 7.11], [3.88, 1.62, 1.19], [2.81, -0.02, 7.31], [0.98, 0.04, 1.23], [2.02, 1.67, 0.98], [1.65, 1.61, 7.79], [3.85, 1.62, 3.18], [-0.05, 1.64, 5.28], [4.79, -0.07, 1.11], [-0.94, 0.05, 7.57], [0.92, -0.03, 3.24], [2.83, 0.02, 5.32], [7.65, -11.56, 4.3], [10.51, -13.19, 4.15], [5.73, -11.49, 7.35], [9.52, -11.53, 1.22], [8.61, -13.23, 7.27], [6.68, -13.2, 1.3], [7.67, -11.54, 0.93], [7.58, -11.61, 7.68], [9.55, -11.5, 3.18], [5.73, -11.52, 5.4], [10.33, -13.2, 1.19], [4.81, -13.15, 7.54], [6.68, -13.19, 3.29], [8.67, -13.22, 5.3], [7.68, -8.34, 4.44], [10.54, -9.92, 4.33], [5.78, -8.05, 7.37], [9.59, -8.28, 1.24], [8.64, -9.99, 7.35], [6.68, -9.89, 1.3], [7.71, -8.23, 0.96], [7.69, -8.4, 7.76], [9.57, -8.3, 3.17], [5.67, -8.29, 5.22], [10.52, -9.92, 1.0], [4.86, -9.8, 7.53], [6.72, -9.88, 3.27], [8.65, -9.96, 5.35]]}}, "notes_on_the_results": {"doubts": ["At 18.8 eV the total energy drifted by -0.6 eV, or 3% of the kick.", "At 20.6 eV the total energy drifted by -1.1 eV, or 5% of the kick."]}, "run_times": ["r²SCAN relaxation of the crystal's own cell in VASP (14 atoms): 1,549 s on 16 vCPUs (Intel Xeon).", "r²SCAN relaxation in VASP (182 atoms): 1,929 s on 32 vCPUs (Intel Xeon).", "a leg of a r²SCAN trajectory in VASP, 11 runs (182 atoms): 1,868 to 7,400 s each on 32 vCPUs (AMD EPYC, Intel Xeon).", "r²SCAN relaxation after a trajectory, in VASP (182 atoms): 3,254 s on 32 vCPUs (AMD EPYC).", "single points in VASP (r²SCAN, PBEsol, RPBE), 3 runs (182 atoms): 787 to 899 s each on 32 vCPUs (AMD EPYC).", "single point in VASP (r²SCAN), 7 runs (182 atoms): 916 to 3,487 s each on 32 vCPUs (AMD EPYC, Intel Xeon).", "single points in VASP (r²SCAN, HSE06), 3 runs (182 atoms): 6,664 to 8,723 s each on 32 vCPUs (Intel Xeon).", "r²SCAN single point in VASP, with Bader's charges by critic2 (182 atoms): 679 s on 32 vCPUs (Intel Xeon)."]}